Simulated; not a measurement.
{"formula": "SbSeI", "space_group": "Pnma", "property": "relaxed structure and ground state", "method": {"name": "B3LYP", "program": "dft", "in_general": "The crystal is relaxed with density functional theory in a plane-wave PAW code, using B3LYP, a hybrid functional that was fitted to molecules, with a fifth of exact exchange, with spin. DFT starts from a learned potential's guess (PET-MAD or PET-OMat) where that lies near the starting structure, and from the starting structure too where the guess goes far. A few collinear magnetic orders are tried wherever a moment survives, and the relaxation keeps the starting symmetry unless such an order lowers it. All this is at 0 K, for perfectly ordered crystals, without zero-point energy, spin–orbit coupling, a Hubbard U or long-range dispersion forces. Here r²SCAN relaxes each crystal first and searches its magnetic orders. B3LYP then relaxes it again on a coarser k-mesh, and its energy is corrected to the usual mesh by the change that r²SCAN shows between the two. In HSE06, where we tested it, that leaves an error of about 2 meV per atom in an insulator, and up to 20 in a metal. Where both functionals give a crystal no moments and a gap of over 0.15 eV, and r²SCAN shows that the coarser mesh displaces its structure, that is corrected in the same way.", "caveats": ["Spin–orbit coupling, which is left out, may narrow this gap. In our tests on 207 iodides, pooled over methods from PBE and r²SCAN to hybrids and G₀W₀, it took 0.2 eV off the gap in the median, and up to 0.5."]}, "caution": "Some of these results are doubtful; see the notes after them.", "values": {"volume_Å3_per_atom": 45.35, "density_g_per_cm3": 4.0, "band_gap_eV": 2.49, "least_direct_gap_eV": 2.59, "magnetic_order": "none"}, "structure": {"cell": {"a": 10.14, "b": 4.286, "c": 12.522}, "sites": [["Sb", "4c", 0.0615, 0.25, 0.1245], ["Se", "4c", 0.3458, 0.25, 0.4894], ["I", "4c", 0.0673, 0.25, 0.723]], "relaxed_in": "B3LYP", "starting_structure": "a measured one from the Crystallography Open Database", "before_relaxation": {"space_group": "Pnma", "cell": {"a": 8.698, "b": 4.127, "c": 10.412}, "sites": [["Sb", "4c", 0.1183, 0.25, 0.1285], ["Se", "4c", 0.3346, 0.25, 0.4518], ["I", "4c", 0.0156, 0.25, 0.6735]]}}, "measured": ["Measured at an unlisted temperature: a = 8.698 Å, b = 4.127 Å and c = 10.412 Å (Ibanez et al., Journal of Solid State Chemistry, 1983; COD 1008204). The relaxed volume is 45.6% larger. In the measured cell, the relaxed fractional coordinates put every atom within 0.69 Å of its measured place."], "notes_on_the_results": {"notes": ["Relaxed SbSeI: space group Pnma, 12 atoms in the primitive cell, 45.35 Å³ per atom, 4.00 g/cm³", "Neighbours: Sb has 3 Se (1 at 2.61 and 2 at 2.89 Å) and 2 I at 3.15 Å [SbSe₃I₂ square pyramid]. Se has 3 Sb (1 at 2.61 and 2 at 2.89 Å). I has 2 Sb at 3.15 Å (86° apart). The shortest Sb–Sb distance is 3.98 Å.", "The strongest bonds, judged by their lengths, form chains, and the shortest contact between those is Se–I at 4.06 Å.", "Elemental Sb couldn't be calculated in B3LYP, so there is no formation energy.", "Magnetism: no moments.", "r²SCAN had relaxed the crystal to 33.88 Å³ per atom.", "Band gap (B3LYP): 2.49 eV, indirect, from a point near k = (0.5, 0.17, 0) to Γ. The least direct gap is 2.59 eV, at a point near k = (0.25, 0, 0.22). Spin–orbit coupling, which is left out, may narrow this gap. In our tests on 207 iodides, pooled over methods from PBE and r²SCAN to hybrids and G₀W₀, it took 0.2 eV off the gap in the median, and up to 0.5. On this structure r²SCAN's gap is 1.73 eV, and its least direct gap is 1.81 eV. Here k is in the reciprocal axes of the conventional cell."], "on_the_method": {"caveats": ["Its layers, chains or molecules are all but unbound in this functional, so its volume probably depends on where the relaxation stopped."]}}, "run_times": {"this_calculation": ["r²SCAN single point, 3 runs (12 atoms): from 6 s (12 k-points) to 13 s (84 k-points) on 4 vCPUs (AMD EPYC), summing to 31 s.", "r²SCAN relaxation (12 atoms, 36 k-points, 10 steps): 26 s on 4 vCPUs (AMD EPYC).", "r²SCAN relaxation (12 atoms, 96 k-points, 2 steps): 7 s on 16 vCPUs (AMD EPYC).", "B3LYP relaxation, 2 runs (12 atoms, 12 k-points): 35 s (2 steps) and 2.0 min (15 steps) on 16 vCPUs (AMD EPYC).", "r²SCAN single point with band energies, 2 runs (12 atoms, 20 k-points): 8 s (bands at 55 k-points) and 9 s (bands at 37 k-points) on 16 vCPUs (AMD EPYC).", "r²SCAN single point with band energies, 2 runs (12 atoms, 20 k-points): 8 s (bands at 8 k-points) and 9 s (bands at 13 k-points) on 4 vCPUs (AMD EPYC).", "B3LYP single point with band energies (12 atoms, 24 k-points, bands at 3 k-points): 79 s on 32 vCPUs (Intel Xeon).", "Together these used 96 vCPU-minutes."]}}